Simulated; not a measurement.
{"series": "Ions by the loss of CO from Ni(CO)2L (L neutral), in the gas", "what_changes": "the ligand L", "about": "These values are gathered from the members' own records, and the series may have further members that aren't given here. A pair of members is compared in the methods that have both. The methods disagree on it if two put it in opposite orders, each by more than any stated margin, and it's otherwise too close to tell if one is within that margin. Signs are counted likewise. A percentage is null where the mean size is within the margin. Agreement between methods doesn't show that they're right.", "quantities": [{"quantity": "the threshold at 0 K of dissociative ionisation, in eV", "methods_and_checks": ["A threshold is the least energy that an electron has to bring for the parts at rest, with no barrier or resonance calculated, and a negative one means that the step gives out energy. Single points in PySCF, in a triple-zeta basis with diffuse functions (quadruple zeta for CCSD(T)), on ωB97X-D3(BJ) structures, with a shared spin–orbit shift and, unless the value is vertical, zero-point energy. A member may never have been made. Each ion has the lowest form that any start reached. Other isomers weren't searched for, and may lie lower. The check that follows covers only the members that are marked as within it. On 16 measured thresholds of dissociative ionisation (of halomethanes, three hydrides and three carbonyls), ωB97M-V is off by a mean of 0.25 eV (2.1%), which passes the limit of 3% that was set beforehand, as do its trends."], "members": [{"member": "e⁻ + Ni(C2H4)(CO)2 → Ni(C2H4)(CO)⁺ + CO + 2 e⁻ (L = C2H4, ethylene)", "note": "ωB97M-V is 0.81 eV from CCSD(T) for this value, so the main value is unsure. CCSD(T) is unsure, since its triples move it by 1.31 eV for this value.", "ωB97M-V": 8.23, "PBE0-D3(BJ)": 8.65, "r²SCAN-D4": 9.65, "B2GP-PLYP-D3(BJ)": 10.25, "CCSD(T)": 9.03}, {"member": "e⁻ + Ni(vtms)(CO)2 → Ni(vtms)(CO)⁺ (rearranged) + CO + 2 e⁻ (L = vtms, vinyltrimethylsilane)", "note": "Ni(vtms)(CO)⁺ has 1 new Ni–C contact at a bonding distance (2.16 Å). So this value isn't comparable with an intact ion's. ωB97M-V lies 0.31 eV outside the other functionals' range for this value, so the main value is unsure. In smaller compounds of transition metals where it did so, CCSD(T) usually lay towards the others. The double hybrid lies 0.94 eV outside the other functionals' range for this value. Either side may be wrong, as where one determinant describes a species badly. Its own record has more doubts.", "ωB97M-V": 7.83, "PBE0-D3(BJ)": 8.15, "r²SCAN-D4": 8.91, "B2GP-PLYP-D3(BJ)": 9.85}, {"member": "e⁻ + Ni(C2Me2)(CO)2 → Ni(C2Me2)(CO)⁺ + CO + 2 e⁻ (L = C2Me2, 2-butyne)", "note": "ωB97M-V lies 0.37 eV outside the other functionals' range for this value, so the main value is unsure. In smaller compounds of transition metals where it did so, CCSD(T) usually lay towards the others. The double hybrid lies 0.61 eV outside the other functionals' range for this value. Either side may be wrong, as where one determinant describes a species badly. Its own record has more doubts.", "ωB97M-V": 7.92, "PBE0-D3(BJ)": 8.29, "r²SCAN-D4": 9.23, "B2GP-PLYP-D3(BJ)": 9.84}, {"member": "e⁻ + Ni(CO)3 → Ni(CO)2⁺ + CO + 2 e⁻ (L = CO, carbonyl)", "note": "ωB97M-V is 0.81 eV from CCSD(T) for this value, so the main value is unsure. CCSD(T) is unsure, since its triples move it by 1.41 eV for this value. Its own record has more doubts.", "ωB97M-V": 8.5, "PBE0-D3(BJ)": 8.96, "r²SCAN-D4": 10.02, "B2GP-PLYP-D3(BJ)": 10.71, "CCSD(T)": 9.31}, {"member": "e⁻ + Ni(CO)2(N2) → Ni(CO)(N2)⁺ + CO + 2 e⁻ (L = N2, dinitrogen)", "note": "ωB97M-V is 0.85 eV from CCSD(T) for this value, so the main value is unsure. CCSD(T) is unsure, since its triples move it by 1.46 eV for this value. Its own record has more doubts.", "ωB97M-V": 8.2, "PBE0-D3(BJ)": 8.68, "r²SCAN-D4": 9.78, "B2GP-PLYP-D3(BJ)": 10.44, "CCSD(T)": 9.06}, {"member": "e⁻ + Ni(CO)2(CNMe) → Ni(CO)(CNMe)⁺ + CO + 2 e⁻ (L = CNMe, methyl isocyanide)", "note": "ωB97M-V is 0.82 eV from CCSD(T) for this value, so the main value is unsure. CCSD(T) is unsure, since its triples move it by 1.41 eV for this value. Its own record has more doubts.", "ωB97M-V": 7.35, "PBE0-D3(BJ)": 7.78, "r²SCAN-D4": 8.81, "B2GP-PLYP-D3(BJ)": 9.57, "CCSD(T)": 8.17}, {"member": "e⁻ + Ni(CO)2(PF3) → Ni(CO)(PF3)⁺ + CO + 2 e⁻ (L = PF3, trifluorophosphine)", "note": "ωB97M-V lies 0.36 eV outside the other functionals' range for this value, so the main value is unsure. In smaller compounds of transition metals where it did so, CCSD(T) usually lay towards the others. The double hybrid lies 0.74 eV outside the other functionals' range for this value. Either side may be wrong, as where one determinant describes a species badly.", "ωB97M-V": 8.6, "PBE0-D3(BJ)": 8.96, "r²SCAN-D4": 9.93, "B2GP-PLYP-D3(BJ)": 10.67}, {"member": "e⁻ + Ni(CO)2(PH3) → Ni(CO)(PH3)⁺ + CO + 2 e⁻ (L = PH3, phosphine)", "note": "ωB97M-V is 0.82 eV from CCSD(T) for this value, so the main value is unsure. CCSD(T) is unsure, since its triples move it by 1.36 eV for this value. Its own record has more doubts.", "ωB97M-V": 7.77, "PBE0-D3(BJ)": 8.16, "r²SCAN-D4": 9.15, "B2GP-PLYP-D3(BJ)": 9.9, "CCSD(T)": 8.59}, {"member": "e⁻ + Ni(CO)2(PMe3) → Ni(CO)(PMe3)⁺ + CO + 2 e⁻ (L = PMe3, trimethylphosphine)", "note": "ωB97M-V lies 0.36 eV outside the other functionals' range for this value, so the main value is unsure. In smaller compounds of transition metals where it did so, CCSD(T) usually lay towards the others. The double hybrid lies 0.85 eV outside the other functionals' range for this value. Either side may be wrong, as where one determinant describes a species badly.", "ωB97M-V": 7.24, "PBE0-D3(BJ)": 7.6, "r²SCAN-D4": 8.57, "B2GP-PLYP-D3(BJ)": 9.41}, {"member": "e⁻ + Ni(CO)2(NMe3) → Ni(CO)(NMe3)⁺ + CO + 2 e⁻ (L = NMe3, trimethylamine)", "note": "ωB97M-V lies 0.37 eV outside the other functionals' range for this value, so the main value is unsure. In smaller compounds of transition metals where it did so, CCSD(T) usually lay towards the others. The double hybrid lies 0.81 eV outside the other functionals' range for this value. Either side may be wrong, as where one determinant describes a species badly.", "ωB97M-V": 6.97, "PBE0-D3(BJ)": 7.34, "r²SCAN-D4": 8.29, "B2GP-PLYP-D3(BJ)": 9.09}, {"member": "e⁻ + Ni(CO)2(py) → Ni(CO)(py)⁺ + CO + 2 e⁻ (L = py, pyridine)", "note": "ωB97M-V lies 0.38 eV outside the other functionals' range for this value, so the main value is unsure. In smaller compounds of transition metals where it did so, CCSD(T) usually lay towards the others. The double hybrid lies 0.79 eV outside the other functionals' range for this value. Either side may be wrong, as where one determinant describes a species badly.", "ωB97M-V": 6.85, "PBE0-D3(BJ)": 7.23, "r²SCAN-D4": 8.22, "B2GP-PLYP-D3(BJ)": 9.01}, {"member": "e⁻ + Ni(CO)2(NCMe) → Ni(CO)(NCMe)⁺ + CO + 2 e⁻ (L = NCMe, acetonitrile)", "note": "Ni(CO)2(NCMe) has 1 further Ni–C contact at a bonding distance (1.94 Å). The methods disagree on the form of Ni(CO)2(NCMe): another is lower in B2GP-PLYP-D3(BJ), by up to 0.22 eV. ωB97M-V is 0.83 eV from CCSD(T) for this value, so the main value is unsure. Its own record has more doubts.", "ωB97M-V": 7.06, "PBE0-D3(BJ)": 7.47, "r²SCAN-D4": 8.5, "B2GP-PLYP-D3(BJ)": 9.02, "CCSD(T)": 7.89}, {"member": "e⁻ + Ni(CO)2(OH2) → Ni(CO)(OH2)⁺ + CO + 2 e⁻ (L = OH2, aqua)", "note": "ωB97M-V is 0.86 eV from CCSD(T) for this value, so the main value is unsure. CCSD(T) is unsure, since its triples move it by 1.42 eV for this value. Its own record has more doubts.", "ωB97M-V": 7.38, "PBE0-D3(BJ)": 7.78, "r²SCAN-D4": 8.81, "B2GP-PLYP-D3(BJ)": 9.52, "CCSD(T)": 8.24}, {"member": "e⁻ + Ni(CO)2(thf) → Ni(CO)(thf)⁺ + CO + 2 e⁻ (L = thf, tetrahydrofuran)", "note": "ωB97M-V lies 0.38 eV outside the other functionals' range for this value, so the main value is unsure. In smaller compounds of transition metals where it did so, CCSD(T) usually lay towards the others. The double hybrid lies 0.78 eV outside the other functionals' range for this value. Either side may be wrong, as where one determinant describes a species badly.", "ωB97M-V": 7.01, "PBE0-D3(BJ)": 7.39, "r²SCAN-D4": 8.38, "B2GP-PLYP-D3(BJ)": 9.15}, {"member": "e⁻ + Ni(CO)2(SMe2) → Ni(CO)(SMe2)⁺ + CO + 2 e⁻ (L = SMe2, dimethyl sulfide)", "note": "ωB97M-V lies 0.39 eV outside the other functionals' range for this value, so the main value is unsure. In smaller compounds of transition metals where it did so, CCSD(T) usually lay towards the others. The double hybrid lies 0.81 eV outside the other functionals' range for this value. Either side may be wrong, as where one determinant describes a species badly.", "ωB97M-V": 7.4, "PBE0-D3(BJ)": 7.79, "r²SCAN-D4": 8.77, "B2GP-PLYP-D3(BJ)": 9.58}], "agreement": {"margin": 0.05, "all methods": {"on_each_member's_sign": {"agree": 15, "disagree": 0}, "on_each_pair's_order": {"agree": 93, "disagree": 5, "too_close_to_tell": 7}}, "PBE0-D3(BJ) against ωB97M-V": {"on_each_member's_sign": {"agree": 15, "disagree": 0}, "on_each_pair's_order": {"agree": 97, "disagree": 0, "too_close_to_tell": 8}, "mean_difference": 0.395, "mean_absolute_difference_as_percent_of_the_mean_size": 5.2, "mean_absolute_difference_in_changes_between_members_as_percent_of_their_mean_size": 6.9}, "r²SCAN-D4 against ωB97M-V": {"on_each_member's_sign": {"agree": 15, "disagree": 0}, "on_each_pair's_order": {"agree": 97, "disagree": 2, "too_close_to_tell": 6}, "mean_difference": 1.38, "mean_absolute_difference_as_percent_of_the_mean_size": 18.1, "mean_absolute_difference_in_changes_between_members_as_percent_of_their_mean_size": 17.8}, "B2GP-PLYP-D3(BJ) against ωB97M-V": {"on_each_member's_sign": {"agree": 15, "disagree": 0}, "on_each_pair's_order": {"agree": 93, "disagree": 2, "too_close_to_tell": 10}, "mean_difference": 2.11, "mean_absolute_difference_as_percent_of_the_mean_size": 27.7, "mean_absolute_difference_in_changes_between_members_as_percent_of_their_mean_size": 16.3}, "CCSD(T) against ωB97M-V": {"on_each_member's_sign": {"agree": 7, "disagree": 0}, "on_each_pair's_order": {"agree": 19, "disagree": 0, "too_close_to_tell": 2}, "mean_difference": 0.829, "mean_absolute_difference_as_percent_of_the_mean_size": 10.6, "mean_absolute_difference_in_changes_between_members_as_percent_of_their_mean_size": 4.2}}}, {"quantity": "the threshold at 0 K of dissociative attachment, with the electron on what remains, in eV"}]}